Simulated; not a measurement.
{"property": "capture of carriers at a defect's level", "host": "bixbyite Y₂O₃", "formula": "Y2O3", "space_group": "Ia-3", "defect": "Bi on a site of Y", "symbol": "Bi_Y", "level": "(0/-1)", "lies_on": "site 1 of Y's 2 kinds (6 O at a mean 2.28 Å in the crystal)", "series": ["Capture at the levels of Bi_Y in bixbyite Y₂O₃", "Capture at the (0/-1) level of Bi_Y in bixbyite Y₂O₃, alone and with a neighbouring defect", "Capture at the (0/-1) level of defects on a site of Y in bixbyite Y₂O₃", "Capture at the (0/-1) level of Bi on a cation's site, in several hosts"], "method": "Every value is calculated by DFT, and not measured, in our plane-wave PAW DFT code. Each is under its method's name: the screened hybrid HSE06; DD-r²SCAN, which is r²SCAN with a share of 1/ε∞ = 0.267 of unscreened exact exchange; the middle-range hybrid HISS; or plain r²SCAN, whose gap is too narrow. The cell has 160 sites, on r²SCAN's lattice, with one mean-value k-point and smooth cutoffs centred on 510 eV (HSE06 and HISS) and 540 eV (DD-r²SCAN and r²SCAN). Each charge's start came from a search of many sites, shapes and spins in r²SCAN and HSE06. HSE06 relaxed those starts. To find two states that a downhill path joins, one charge's structure is then given the other charge and relaxed. Each method relaxed both states at those spins, and followed each along the line through the minima, with closed shells kept unpolarised. Lower electronic states were searched for at both minima's structures, and not at the other points. The points take a looser SCF tolerance than the default, which moved a test's energy by under 0.2 meV. Where the carrier leaves its orbital on the defect, the difference of the two curves is extended as a straight line. Levels have Kumagai and Oba's correction (Phys. Rev. B 89, 195205), and count from that method's own band edges. The ions beyond the cell are added, as a second vibration that a point charge displaces, to the relaxation energies, Huang–Rhys factors, light, barriers and cross-sections. Cross-sections follow Alkauskas, Yan and Van de Walle (Phys. Rev. B 90, 075202), on each method's anharmonic curves. All take HSE06's electron–phonon coupling with the bands within 26 meV of the edge, uncorrected for the cell's charge, and a point charge's Sommerfeld factor at HSE06's harmonic mean mass. That analysis is by our own code. There is no spin–orbit coupling, dispersion term, vibrational entropy or narrowing of the gap by vibrations.", "lab_check": {"result": "This kind missed most of the marks that were set before it was compared with measurements. Only its levels passed. The figures are HSE06's, mostly for Si, Ge and GaN, and no gate oxide or silicon nitride was checked.", "levels": "Passed in HSE06 and DD-r²SCAN, and missed in the other two. 55 of 57 were found, and missed by 0.13 eV on average (10% of the gap), and by up to 0.67. DD-r²SCAN's missed by 0.13, HISS's by 0.18 and r²SCAN's by 0.28. Differences within a host missed by 0.14 eV, which is 90% of their mean size, though those over 0.2 eV had the right sign in 93% of pairs. The only three in oxides (Ga₂O₃ and ZnO) were all about 0.4 eV too shallow (34 to 71% of their depth). HSE06's gaps of GaN and AlN are 8% too narrow, and the other hybrids' 5 to 16% too wide. Oxides' gaps may be further off.", "relaxation_energies": "Missed. 20 were too large by 0.17 eV on average (53% of the measured mean), as an offset and not a factor, and the other hybrids' were larger still. In GaN about 0.07 eV of that comes from how the measured ones are defined. Changes within a host were good to 28%, and those over 0.1 eV had the right sign in 96% of pairs. Ten phonon energies were 37% too low, largely as they leave out the ions beyond the cell.", "light": "Missed. All 16 energies were too low, by 0.45 eV on average (17%; DD-r²SCAN's missed by 12% and HISS's by 11%) and by up to 1.3 in ZnO, though changes over 0.2 eV within a host all had the right sign. Ten widths in GaN were within 11% on average, but their order was unreliable.", "cross_sections": "Missed badly. 30 of 44 got a value. The 16 that release under three times their relaxation energy were off by a median factor of 10, and by up to 10⁵. The other 14 were off by a median factor of about 6,000, and by up to 10¹⁰ or more, nearly all too low, as were all 7 at attractive centres.", "barriers": "Missed. The cross-sections' own had a value for only 11, which missed by 0.02 eV on average, or as much as their size. Of the 16 classical barriers on the curves, 8 were under 0.1 eV, and the rest were 0.12 to 2.3 eV. So a high barrier or a small cross-section here doesn't show that the real capture is slow."}, "known_error": "A random sample, of 69 levels of 25 defects, was repeated in HSE06 in a cell about twice as large, at one k-point. In gaps over 2 eV the levels moved by 0.3% of the gap on average, the relaxation energies by 1.5% of their mean and the barriers by 5% of theirs. In narrower gaps those were 1.3%, 7% and 27%, the last mostly in a few cases. Cross-sections typically moved under twofold, but at worst by over 10⁵ (in Ge). By the later, fuller set of those repeats, about one in nine distances between the minima, and one in seven Huang–Rhys factors, moved by 10% or more. Searching 26 crossings in all coordinates changed their barriers by about 20% of their mean, and lowered 5 by over 0.1 eV. In a small cell, VASP's HSE06 repeated 172 sums of the two relaxation energies to 0.3% of their mean in the wider gaps, and to 0.5% in the narrower. In one more it ended in another electronic state, and was 55% higher. A barrier that rests on an extended curve is rough. Searching 47 defects again, with three times the random moves, found a state that was over 0.1 eV lower at 5 of their 154 stable charges (3%), all in oxides.", "definitions": "Q is the mass-weighted distance along the straight line from the higher charge's minimum (x = 0) to the lower's (x = 1). A charge's relaxation energy is its energy at the other's structure above its own minimum. Its phonon energy is from the cell's curvature along Q about that minimum, and its Huang–Rhys factor counts the phonons in its relaxation. A barrier on the curves is the least classical energy at which the two states meet, with the carrier at its band's edge. Tunnelling or a crossing off the line can make a real activation energy far lower, and a repulsive centre's field adds to it. Marcus's is (released − λ)²/4λ, for the mean relaxation energy λ, where the two are within twofold. A capture is inverted if it releases more than the final charge's relaxation energy. Light's energies are vertical ones, between the level and that band's edge. They're given where they lie in the gap and both charges keep the carrier on the defect, and don't show that it glows. A width is at half height, for a Gaussian. It takes one vibration along the line for all those in the cell, and so is narrower than they would give wherever soft and stiff ones both take part. A cross-section is for direct capture by many phonons alone, into one final structure, and is the coefficient over √(3kT/m), with the density-of-states mass. It leaves out capture through excited or hydrogen-like states, other vibrations, Auger capture and light, so a real one can be far larger. The carrier is taken to be in its band, though many oxides trap holes by themselves. A host's atom between the sites, with an empty site beside it, has sometimes just swung aside by about 1 Å, with its bonds whole. A small v is a vacancy.", "notes_with_values_in_HSE06_unless_they_name_another_method": ["In this host HSE06 traps a hole with no defect, about 0.13 eV from its band's edge. So a defect binds one only by as much as its level is deeper than that.", "Some of these results are doubtful; see the notes after them."], "band_gap_eV": {"HSE06": 5.66, "DD-r²SCAN": 6.82, "HISS": 6.42, "r²SCAN": 4.67}, "level_above_valence_band_eV": {"HSE06": 4.77, "DD-r²SCAN": 5.43, "HISS": 5.4, "r²SCAN": 4.01}, "distance_between_the_minima_u½Å": {"HSE06": 4.73, "DD-r²SCAN": 4.95, "HISS": 4.79, "r²SCAN": 4.68}, "longest_move_of_an_atom_Å": {"HSE06": 0.29, "DD-r²SCAN": 0.31, "HISS": 0.3, "r²SCAN": 0.29}, "part_of_each_relaxation_energy_from_ions_beyond_the_cell_eV": 0.29, "states": [{"charge": 0, "net_spin_μB": 0, "structure_in_HSE06": "One Bi lies on a 6-fold site of Y, with 6 O at 2.36 to 2.37 Å.", "relaxation_energy_eV": {"HSE06": 1.34, "DD-r²SCAN": 1.43, "HISS": 1.44, "r²SCAN": 1.26}, "phonon_energy_meV": {"HSE06": 21, "DD-r²SCAN": 21, "HISS": 22, "r²SCAN": 20}, "Huang_Rhys_factor": {"HSE06": 54.0, "DD-r²SCAN": 58.0, "HISS": 57.0, "r²SCAN": 52.0}}, {"charge": -1, "net_spin_μB": 1, "structure_in_HSE06": "One Bi lies 0.30 Å from a 6-fold site of Y, with 6 O at 2.37 to 2.61 Å.", "relaxation_energy_eV": {"HSE06": 1.1, "DD-r²SCAN": 1.19, "HISS": 1.2, "r²SCAN": 1.04}, "phonon_energy_meV": {"HSE06": 18, "DD-r²SCAN": 18, "HISS": 19, "r²SCAN": 18}, "Huang_Rhys_factor": {"HSE06": 48.0, "DD-r²SCAN": 53.0, "HISS": 52.0, "r²SCAN": 45.0}}], "electron_capture": {"reaction": "Bi_Y(0) + e⁻ → Bi_Y(-1)", "centre": "neutral", "energy_released_eV": {"HSE06": 0.89, "DD-r²SCAN": 1.39, "HISS": 1.03, "r²SCAN": 0.66}, "barrier_on_the_curves_eV": {"HSE06": 0.01, "DD-r²SCAN": 0.01, "HISS": 0.01, "r²SCAN": 0.05}, "Marcus's_barrier_eV": {"HSE06": 0.02, "DD-r²SCAN": 0.0, "HISS": 0.02, "r²SCAN": 0.05}, "emitted_light_eV": {"DD-r²SCAN": 0.19}, "absorbed_light_that_frees_the_carrier_eV": {"HSE06": 2.23, "DD-r²SCAN": 2.82, "HISS": 2.47, "r²SCAN": 1.92}, "direct_multiphonon_cross_section_at_300_K_cm²": {"HSE06": 3.9e-15, "DD-r²SCAN": 5.5e-15, "HISS": 4.8e-15, "r²SCAN": 1.1e-15}, "its_range_among_the_hybrids_in_decades": 0.1, "in_HSE06": {"coupling_eV_per_u½Å": 0.011, "coupling_taken_at": "Bi_Y(-1)", "Sommerfeld_factor_at_300_K": 1.0, "coefficient_at_300_K_cm³_per_s": 6.3e-08, "cross_section_cm²": {"150 K": 5.8e-15, "450 K": 3e-15}, "its_activation_energy_near_300_K_eV": -0.02}}, "hole_capture": {"reaction": "Bi_Y(-1) + h⁺ → Bi_Y(0)", "centre": "attractive", "energy_released_eV": {"HSE06": 4.77, "DD-r²SCAN": 5.43, "HISS": 5.4, "r²SCAN": 4.01}, "barrier_on_the_curves_eV": {"HSE06": "over 2.5", "DD-r²SCAN": "over 2.5", "HISS": "over 2.5"}, "Marcus's_barrier_eV": {"HSE06": "over 2.5", "DD-r²SCAN": "over 2.5", "HISS": "over 2.5", "r²SCAN": 1.78}, "emitted_light_eV": {"HSE06": 3.43, "DD-r²SCAN": 4.0, "HISS": 3.95, "r²SCAN": 2.75}, "its_width_at_0_K_eV": {"HSE06": 0.48, "DD-r²SCAN": 0.49, "HISS": 0.5, "r²SCAN": 0.47}, "absorbed_light_that_frees_the_carrier_eV": {"DD-r²SCAN": 6.62}, "doubts_on_the_cross_section": "In HSE06 the capture releases over three times its relaxation energy, where one vibration gives far too little, and other routes usually take over. An attractive centre often captures much faster through its hydrogen-like states.", "direct_multiphonon_cross_section_at_300_K_cm²": {"HSE06": "under 1e-24", "DD-r²SCAN": "under 1e-24", "HISS": "under 1e-24", "r²SCAN": "under 1e-24"}, "in_HSE06": {"coupling_eV_per_u½Å": 0.0079, "coupling_taken_at": "Bi_Y(0)", "Sommerfeld_factor_at_300_K": 20.0}}, "agreement_between_methods": {"the_level_lies": {"in the gap's upper half": "HSE06, DD-r²SCAN, HISS and r²SCAN"}, "the_lower_barrier_on_the_curves_is": {"the electron's": "HSE06, DD-r²SCAN, HISS and r²SCAN"}, "the_electron's_capture_is": {"not inverted": "HSE06, HISS and r²SCAN", "inverted": "DD-r²SCAN"}, "the_hole's_capture_is": {"inverted": "HSE06, DD-r²SCAN, HISS and r²SCAN"}, "range_of_λ_among_the_hybrids_as_percent_of_its_mean": 8}, "atoms_in_HSE06": {"orbital_that_takes_the_carrier": "By Löwdin's projections at x = 0.5 and one k-point, which can make like atoms differ, it has 52% on Bi1 (mostly p), and 1% on the half of the atoms that is furthest from the defect.", "bonds_and_near_distances_that_change_most_Å_from_0_to_-1": ["O2–Bi1 2.366 → 2.611", "O4–Bi1 2.367 → 2.611", "O6–Bi1 2.370 → 2.611", "Y2–O4 2.255 → 2.190", "Y1–O2 2.254 → 2.190", "Y3–O6 2.253 → 2.190"], "columns": "atom | place at x = 0, in Å from the defect's middle | move to x = 1, in Å | moments at x = 0 and 1, in μB | Bader charges likewise", "nearest_atoms": ["Bi1 | 0.00 0.00 0.00 | 0.17 -0.17 -0.17 | 0.00 0.46 | 1.94 1.38", "O1 | -1.10 -1.54 -1.41 | -0.14 -0.05 -0.03 | 0.00 0.04 | -1.44 -1.44", "O2 | -1.54 1.41 -1.10 | -0.05 0.03 -0.11 | 0.00 0.04 | -1.44 -1.45", "O3 | 1.41 1.10 -1.54 | 0.03 0.14 -0.05 | 0.00 0.04 | -1.44 -1.44", "O4 | -1.41 -1.10 1.55 | -0.03 -0.11 0.05 | 0.00 0.04 | -1.44 -1.45", "O5 | 1.55 -1.41 1.11 | 0.05 -0.03 0.14 | 0.00 0.04 | -1.44 -1.44", "O6 | 1.11 1.55 1.41 | 0.11 0.05 0.03 | 0.00 0.04 | -1.44 -1.45", "Y1 | -2.32 -0.01 -2.67 | -0.03 0.01 0.00 | 0.00 0.01 | 2.23 2.23", "Y2 | 0.01 -2.67 2.32 | -0.01 0.00 0.03 | 0.00 0.01 | 2.23 2.23", "Y3 | 2.67 2.32 -0.01 | 0.00 0.03 0.01 | 0.00 0.01 | 2.23 2.23"]}, "curves_in_HSE06": {"columns": "x | Q in u½Å | the cell's energy in eV above its own minimum, of Bi_Y(0) | of Bi_Y(-1). Brackets mark a point that the curve leaves out, as one charge's electrons are changing their state there or before it, and a dash one that wasn't obtained.", "points": ["-1.37 | -6.50 | 2.620 | –", "-1.03 | -4.89 | 1.418 | –", "-0.70 | -3.30 | 0.616 | –", "-0.35 | -1.68 | 0.152 | (1.351)", "0.00 | 0.00 | 0.000 | 0.810", "0.25 | 1.18 | 0.071 | 0.476", "0.50 | 2.37 | 0.276 | 0.218", "0.75 | 3.55 | 0.604 | 0.056", "1.00 | 4.73 | 1.046 | 0.000", "1.40 | 6.62 | 1.964 | 0.145", "1.81 | 8.55 | 3.154 | 0.602", "2.23 | 10.55 | 4.615 | 1.399", "2.67 | 12.66 | 6.393 | 2.597"]}, "host_crystal": {"primitive_cell_Å": ["5.3045 5.3045 5.3045", "5.3045 -5.3045 -5.3045", "-5.3045 5.3045 -5.3045"], "supercell_matrix": [[-1, 1, 0], [0, -1, 1], [1, 2, 1]], "nearest_image_Å": 15, "means_over_directions_in_r²SCAN": {"optical_permittivity": 3.75, "static_permittivity": 12.8, "mean_longitudinal_optical_phonon_meV": 74}, "masses_of_one_band_and_valley_in_HSE06": {"electron": {"density_of_states": 0.52, "harmonic_mean": 0.52}, "hole": {"density_of_states": 2.9, "harmonic_mean": 2.5}}}, "notes_on_the_results": {"notes_with_values_in_HSE06_unless_they_name_another_method": ["Bi_Y(-1) is never the lowest charge (a negative U), by at least 0.15 eV: 0 and -2 are equal at 4.62 eV from the valence band's edge, though their lowest states and its own aren't all on one kind of site."]}, "run_times": ["HSE06 relaxation and search for lower electronic states in our DFT code, 3 runs (160 atoms): 28 to 30 s each on one H100.", "HSE06 in our DFT code: both charges' relaxations, the points of both curves, and the searches for lower electronic states (160 atoms): 234 s on one H100.", "HSE06 relaxation of the perfect supercell, and band edges in the primitive cell, in our DFT code (160 atoms): 20 s on one H200.", "HSE06 electron–phonon couplings with the band edges in our DFT code (160 atoms): 295 s on one H100.", "DD-r²SCAN in our DFT code: both charges' relaxations, the points of both curves, and the searches for lower electronic states (160 atoms): 322 s on one H100.", "DD-r²SCAN relaxation of the perfect supercell, and band edges in the primitive cell, in our DFT code (160 atoms): 20 s on one H200.", "HISS in our DFT code: both charges' relaxations, the points of both curves, and the searches for lower electronic states (160 atoms): 254 s on one H100.", "HISS relaxation of the perfect supercell, and band edges in the primitive cell, in our DFT code (160 atoms): 37 s on one H200.", "r²SCAN in our DFT code: both charges' relaxations, the points of both curves, and the searches for lower electronic states (160 atoms): 1,253 s on 32 vCPUs (AMD EPYC 9755).", "r²SCAN relaxation of the perfect supercell, and band edges in the primitive cell, in our DFT code (160 atoms): 18 s on 32 vCPUs (AMD EPYC)."]}